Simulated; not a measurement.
{"material": "amorphous SiO₂/largely crystalline HfO₂ with an oxide layer of 50% Ba and 50% Y", "family": "dipole layers between amorphous silica and largely crystalline hafnia", "design": {"dopant": "Y", "codopant": "Ba", "share": 50}, "added_cations_1e14_per_cm2": {"Ba": 3.63, "Y": 3.63}, "method": "Learned potentials made this structure. NEP89 quenched the two films, and PET-MAD relaxed them, and then, with every mass set to 25 u, melted the middle of the stack at 5000 K, held it at 3200 K for 4.5 ps, cooled it to 1400 K in 9 ps and then to 100 K, and relaxed it. r²SCAN at 500 eV (PAW, Γ point, dipole correction) then relaxed it for up to 12 steps, towards 0.12 eV/Å. Atoms tagged 0 stayed where the potentials put them, and those tagged 2 moved as one body. The undoped stacks' and crystalline oxides' values were calculated beforehand in the DFT code, with the same PAW files. A threshold shift is the vacuum step of a blank, which is the same stack with a layer of HfO₂, less this stack's.", "check_against_measurements": "This method missed its check: for six elements, differences between mean shifts were 0.32 V off, where 0.25 was allowed and predicting no change gives 0.44. That supports a large change's direction, and not its size. The other quantities are unchecked. No measured shift was compared for Ba. Measured with Y alone, in other stacks: −0.14 V for 0.1 nm of its oxide, and −0.22 V for 0.7 nm (Zheng et al., IEEE Transactions on Electron Devices, 2022).", "limits": "There is no silicon channel, gate metal or fixed charge, and the layer was put at the interface by hand. The potentials have no explicit long-range electrostatics. PET-MAD's energies favour large dipoles more than r²SCAN's do, so it probably exaggerates differences between layers. The slab's free faces can set its gap. The melt's height is fixed by an assumed volume for each oxide, which the added thickness mostly repeats.", "note": "This is one small glass. Its step scatters from glass to glass by 0.6 to 1.2 V, depending on the layer, so only the mean of many is a prediction. A state's shares are as the DFT code divides it among the atoms, and another division would give other shares.", "zero_of_the_shifts": "The blank only adds HfO₂ to HfO₂, which should shift nothing, yet its vacuum step lies 0.26 ± 0.05 V from that of the stack with no layer, for an unknown cause. So the zero of these shifts is unsure by about that much, and those from the blank were mostly more negative than the measured ones.", "threshold_shift_of_all_cells_V": {"mean": -1.091, "standard_error": 0.063, "cells": 128, "mean_from_the_stack_with_no_layer": -0.827}, "r2SCAN": {"vacuum_step_hafnia_less_silica_eV": -0.859, "slab_gap_eV": 4.398, "highest_filled_state_shares": {"Si": 0.0, "O": 0.96, "Hf": 0.04, "Y": 0.0, "Ba": 0.0}, "lowest_empty_state_shares": {"Si": 0.0, "O": 0.4, "Hf": 0.59, "Y": 0.0, "Ba": 0.0}, "threshold_shift_V": -1.163, "largest_force_left_eV_per_angstrom": 0.083, "dopants": {"Ba": {"effective_coordination_number": 6.53, "oxygen_bond_angstrom": 2.791, "share_of_its_oxygens_on_Si": 0.46, "share_of_its_oxygens_on_Hf": 0.5}, "Y": {"effective_coordination_number": 5.01, "oxygen_bond_angstrom": 2.23, "share_of_its_oxygens_on_Si": 0.58, "share_of_its_oxygens_on_Hf": 0.47}}, "Si_O_Si_bridges": 41, "oxygens_on_one_Si": 14, "O_O_bonds": 0}, "structure_from_the_learned_potentials": {"cell_angstrom": [10.5, 10.5, 30.0], "elements": "Si O Si O Si O Si Si O O O Si O Si O O O Si O O O O Si O Si O O O O Si O O O O O O Si Si Si Si Si O O O O O Si O O O O O O O O O Si O O O Si Si O O O Si O Si O O Si Si O O Hf Hf O O Hf O Hf O O O O Hf Hf O Hf O Hf O O Hf O O O O O Hf O Hf O O O O Hf O O O O Hf O O Hf O O Hf Hf O O Hf O Hf Hf O Hf O O O Hf O O O Hf O O O O O O Hf Hf O Y O Ba O O O O Y O O O Ba O Ba O Ba Y Y", "tags": "010100001111110111111101100110010010111010000111100000100001010011010010121221122121122112221112211121211111221211112211122212121221221222121222111111111111111111", "positions_angstrom": [[3.743, 9.258, 7.58], [6.111, 2.515, 11.206], [0.996, 9.025, 6.739], [3.846, 1.225, 11.004], [5.669, 6.847, 7.746], [3.729, 0.395, 7.794], [1.188, 6.043, 6.419], [9.689, 3.949, 6.188], [5.254, 7.905, 12.591], [1.728, 7.226, 16.529], [7.07, 4.773, 10.348], [8.738, 1.266, 9.674], [1.333, 7.574, 10.501], [3.966, 4.166, 12.981], [6.398, 7.084, 9.172], [5.332, 3.943, 13.737], [1.384, 2.282, 11.226], [3.907, 7.343, 13.381], [0.243, 4.638, 10.213], [8.988, 0.082, 10.805], [3.588, 5.791, 12.853], [8.941, 0.879, 13.465], [3.985, 4.706, 6.541], [7.679, 9.242, 12.701], [2.233, 0.979, 11.302], [5.349, 4.508, 5.615], [6.988, 3.467, 7.449], [8.658, 2.625, 10.583], [2.156, 0.334, 12.843], [10.188, 5.199, 8.854], [9.614, 4.097, 7.815], [1.508, 9.409, 14.861], [8.946, 6.193, 9.138], [3.477, 3.138, 6.779], [2.846, 3.252, 13.788], [4.702, 2.614, 8.861], [7.447, 3.487, 11.285], [6.885, 7.812, 12.625], [4.639, 2.546, 10.512], [4.295, 1.884, 7.476], [9.015, 10.201, 12.416], [2.595, 9.152, 6.431], [4.532, 5.652, 7.791], [8.241, 4.316, 5.483], [0.747, 9.041, 8.35], [3.901, 3.836, 11.334], [2.632, 2.926, 15.445], [7.7, 7.089, 11.385], [10.428, 9.194, 12.745], [8.18, 1.117, 6.444], [0.695, 7.567, 6.072], [9.844, 1.242, 8.454], [0.072, 10.287, 6.251], [0.232, 5.026, 5.602], [1.732, 10.213, 10.432], [2.716, 5.594, 6.016], [6.854, 4.629, 6.297], [5.634, 1.477, 6.664], [7.288, 1.22, 8.855], [7.869, 3.92, 12.767], [9.772, 1.103, 6.802], [0.91, 8.516, 16.058], [5.046, 8.304, 7.244], [3.22, 8.6, 8.973], [7.333, 6.964, 13.91], [7.562, 6.265, 9.966], [6.85, 6.189, 6.807], [1.726, 8.822, 9.617], [0.929, 5.877, 8.03], [10.278, 2.436, 6.004], [1.539, 9.415, 13.245], [7.044, 1.832, 7.359], [1.395, 0.064, 19.657], [3.116, 3.069, 22.504], [5.511, 1.19, 18.364], [1.867, 6.561, 24.091], [5.97, 4.816, 24.515], [9.611, 8.402, 20.907], [3.184, 9.965, 20.337], [0.72, 4.812, 24.517], [1.868, 3.064, 24.091], [4.085, 1.356, 20.792], [8.365, 3.063, 22.505], [3.716, 1.872, 16.083], [2.046, 2.707, 18.984], [9.779, 8.311, 22.987], [7.117, 3.064, 24.091], [0.651, 5.688, 12.813], [3.538, 3.282, 20.256], [0.723, 8.312, 24.511], [4.53, 8.316, 22.986], [5.644, 10.065, 22.701], [4.542, 4.924, 20.89], [3.514, 6.114, 16.528], [1.964, 8.096, 20.021], [0.722, 1.314, 24.514], [8.364, 6.567, 22.504], [8.984, 1.212, 20.933], [9.825, 7.021, 18.738], [9.664, 6.138, 16.758], [3.163, 4.817, 24.463], [8.503, 6.537, 20.266], [0.393, 6.56, 22.701], [2.601, 8.204, 12.892], [4.37, 8.348, 20.861], [4.774, 3.209, 18.631], [7.983, 9.902, 20.437], [7.207, 7.949, 20.004], [0.395, 3.064, 22.701], [3.114, 10.063, 22.503], [7.376, 4.898, 19.704], [9.78, 4.812, 22.988], [0.766, 9.585, 17.27], [7.789, 5.846, 17.231], [0.626, 4.143, 19.189], [9.756, 2.751, 18.927], [8.414, 1.317, 24.463], [1.866, 10.062, 24.088], [0.25, 8.908, 19.249], [2.128, 4.964, 20.234], [5.398, 5.378, 16.513], [9.78, 1.314, 22.987], [5.972, 1.314, 24.516], [7.116, 6.565, 24.09], [8.388, 3.029, 20.307], [3.164, 8.314, 24.461], [3.356, 6.617, 20.316], [3.164, 1.316, 24.456], [7.155, 2.408, 18.833], [8.411, 4.815, 24.459], [4.53, 4.815, 22.988], [9.732, 4.712, 20.769], [8.415, 8.314, 24.463], [8.364, 10.065, 22.506], [6.48, 4.285, 17.873], [5.643, 3.064, 22.702], [3.114, 6.564, 22.504], [5.972, 8.317, 24.514], [6.266, 10.473, 19.692], [0.391, 10.063, 22.701], [1.208, 2.215, 15.79], [4.532, 1.314, 22.985], [7.118, 10.064, 24.092], [5.643, 6.566, 22.7], [2.062, 0.995, 17.561], [0.393, 4.813, 17.427], [5.844, 1.408, 14.476], [3.959, 6.669, 18.408], [4.109, 7.309, 14.966], [6.342, 0.362, 16.808], [7.103, 3.244, 16.262], [7.053, 4.918, 14.785], [2.748, 4.408, 16.079], [3.824, 10.444, 18.429], [9.022, 9.92, 18.766], [8.903, 1.354, 16.918], [9.282, 5.315, 14.964], [10.442, 3.072, 13.102], [9.963, 7.894, 15.592], [6.112, 8.276, 17.766], [1.832, 5.646, 11.111], [9.651, 6.882, 13.488]]}, "structure_after_r2SCAN": {"cell_angstrom": [10.5, 10.5, 30.0], "elements": "Si O Si O Si O Si Si O O O Si O Si O O O Si O O O O Si O Si O O O O Si O O O O O O Si Si Si Si Si O O O O O Si O O O O O O O O O Si O O O Si Si O O O Si O Si O O Si Si O O Hf Hf O O Hf O Hf O O O O Hf Hf O Hf O Hf O O Hf O O O O O Hf O Hf O O O O Hf O O O O Hf O O Hf O O Hf Hf O O Hf O Hf Hf O Hf O O O Hf O O O Hf O O O O O O Hf Hf O Y O Ba O O O O Y O O O Ba O Ba O Ba Y Y", "tags": "010100001111110111111101100110010010111010000111100000100001010011010010121221122121122112221112211121211111221211112211122212121221221222121222111111111111111111", "positions_angstrom": [[3.743, 9.258, 7.58], [6.201, 2.509, 11.174], [0.996, 9.025, 6.739], [3.959, 1.232, 10.992], [5.669, 6.847, 7.746], [3.729, 0.395, 7.794], [1.188, 6.043, 6.419], [9.689, 3.949, 6.188], [5.458, 8.038, 12.386], [1.897, 7.083, 16.165], [7.053, 4.834, 10.377], [8.747, 1.304, 9.648], [1.288, 7.591, 10.477], [4.132, 4.327, 12.792], [6.398, 7.084, 9.172], [5.492, 4.149, 13.547], [1.558, 2.409, 10.935], [4.085, 7.483, 13.112], [0.233, 4.684, 10.23], [9.078, 0.17, 10.777], [3.766, 5.945, 12.561], [9.166, 0.939, 13.439], [3.985, 4.706, 6.541], [7.835, 9.362, 12.63], [2.322, 1.075, 11.168], [5.349, 4.508, 5.615], [6.988, 3.467, 7.449], [8.702, 2.709, 10.455], [2.136, 0.537, 12.728], [10.188, 5.199, 8.854], [9.614, 4.097, 7.815], [1.815, 9.392, 14.618], [8.946, 6.193, 9.138], [3.477, 3.138, 6.779], [3.008, 3.387, 13.541], [4.702, 2.614, 8.861], [7.511, 3.517, 11.224], [7.068, 7.928, 12.563], [4.723, 2.56, 10.486], [4.295, 1.884, 7.476], [9.191, 10.276, 12.372], [2.595, 9.152, 6.431], [4.532, 5.652, 7.791], [8.241, 4.316, 5.483], [0.747, 9.041, 8.35], [4.042, 3.918, 11.171], [2.875, 2.925, 15.168], [7.871, 7.166, 11.328], [10.587, 9.264, 12.591], [8.18, 1.117, 6.444], [0.695, 7.567, 6.072], [9.844, 1.242, 8.454], [0.072, 10.287, 6.251], [0.232, 5.026, 5.602], [1.799, 10.244, 10.395], [2.716, 5.594, 6.016], [6.854, 4.629, 6.297], [5.634, 1.477, 6.664], [7.288, 1.22, 8.855], [8.019, 3.881, 12.684], [9.772, 1.103, 6.802], [1.163, 8.441, 15.734], [5.046, 8.304, 7.244], [3.22, 8.6, 8.973], [7.515, 7.099, 13.845], [7.58, 6.302, 9.963], [6.85, 6.189, 6.807], [1.729, 8.838, 9.614], [0.929, 5.877, 8.03], [10.278, 2.436, 6.004], [1.712, 9.522, 13.02], [7.044, 1.832, 7.359], [1.761, -0.007, 19.289], [3.5, 2.99, 22.088], [5.857, 1.114, 18.012], [2.251, 6.482, 23.675], [6.354, 4.737, 24.099], [9.964, 8.321, 20.51], [3.559, 9.881, 19.936], [1.105, 4.733, 24.101], [2.252, 2.984, 23.675], [4.475, 1.28, 20.368], [8.75, 2.984, 22.089], [3.97, 1.826, 15.672], [2.387, 2.62, 18.592], [10.163, 8.232, 22.571], [7.502, 2.985, 23.675], [0.992, 5.741, 12.658], [3.87, 3.21, 19.851], [1.107, 8.233, 24.095], [4.914, 8.236, 22.57], [6.029, 9.986, 22.285], [4.899, 4.851, 20.463], [3.798, 6.107, 16.203], [2.312, 8.03, 19.697], [1.107, 1.235, 24.098], [8.748, 6.488, 22.088], [9.36, 1.122, 20.52], [10.211, 6.936, 18.346], [9.998, 6.088, 16.372], [3.548, 4.738, 24.047], [8.883, 6.454, 19.864], [0.777, 6.481, 22.285], [2.853, 8.416, 12.569], [4.752, 8.271, 20.457], [5.098, 3.134, 18.236], [8.338, 9.809, 20.026], [7.59, 7.85, 19.575], [0.779, 2.985, 22.285], [3.498, 9.984, 22.087], [7.752, 4.82, 19.332], [10.164, 4.733, 22.572], [1.101, 9.487, 16.958], [8.118, 5.8, 16.854], [0.972, 4.06, 18.737], [10.12, 2.643, 18.514], [8.799, 1.238, 24.046], [2.25, 9.983, 23.672], [0.622, 8.836, 18.9], [2.488, 4.91, 19.758], [5.692, 5.405, 16.256], [10.164, 1.235, 22.571], [6.356, 1.235, 24.1], [7.5, 6.486, 23.674], [8.778, 2.935, 19.904], [3.549, 8.235, 24.045], [3.71, 6.553, 19.929], [3.548, 1.236, 24.04], [7.48, 2.338, 18.496], [8.796, 4.736, 24.043], [4.914, 4.736, 22.572], [10.125, 4.625, 20.348], [8.799, 8.235, 24.047], [8.748, 9.986, 22.09], [6.789, 4.229, 17.57], [6.028, 2.985, 22.286], [3.499, 6.485, 22.088], [6.357, 8.238, 24.098], [6.619, 10.342, 19.268], [0.775, 9.984, 22.285], [1.454, 2.205, 15.494], [4.916, 1.235, 22.569], [7.502, 9.985, 23.676], [6.028, 6.487, 22.284], [2.377, 0.9, 17.191], [0.625, 4.658, 16.964], [6.144, 1.513, 14.169], [4.238, 6.754, 18.012], [4.296, 7.405, 14.694], [6.663, 0.331, 16.426], [7.378, 3.226, 15.945], [7.299, 4.99, 14.589], [3.076, 4.347, 15.907], [4.162, 10.381, 18.022], [9.374, 9.836, 18.369], [9.225, 1.284, 16.481], [9.544, 5.329, 14.562], [10.644, 3.166, 12.952], [10.201, 7.906, 15.234], [6.507, 8.214, 17.311], [1.998, 5.635, 10.87], [9.889, 6.906, 13.13]]}, "run_times": ["melt and quench of 2 cells with the learned potential PET-MAD, 64 runs (162 atoms): 2,029 to 4,530 s each on 4 vCPUs (AMD EPYC, Intel Xeon).", "r²SCAN relaxation, 128 runs (162 atoms): 105 to 1,453 s each on 16 vCPUs (AMD EPYC, Intel Xeon).", "HSE06 single point, 4 runs (162 atoms): 361 to 460 s each on 16 vCPUs (AMD EPYC)."]}